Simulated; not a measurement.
{"formula": "SrCoRuO6", "space_group": "P312", "property": "surface energy and band edges", "of": {"face": "(1 0 -1 1)", "terminations": ["half a plane of O, with 2 O at 1.33 Å and Ru at 1.79 Å beneath it as cut", "half a plane of O, with Co at 0.48 Å beneath it as cut"]}, "method": {"name": "r²SCAN+U (U = 2.3 eV on Co) on a slab, with HSE06 for the band edges that are marked so", "program": "dft", "known_error": "Magnets with a gap are untested, and on ten faces of other crystals ionisation energies were on average 0.8 eV too low in r²SCAN and 0.4 eV off in HSE06, and up to 1.7 and 1.1 too low. No slab in those tests had a U."}, "notes": ["The slab was started in the crystal's magnetic order, and no other was tried at the face.", "The band edges given are the crystal's own.", "The surface stress is rough: in our test on one face of a metal, it went from 0.8 to 1.9 N/m with the mesh and the thickness.", "The moments are sizes, for each element's outermost atoms, however deep those lie. Each is within a sphere whose radius is about 0.4 of its atom's shortest bond, so a change in that bond at the face changes the value by that alone.", "The cut leaves half of one plane on each side, and a face that ends in a whole plane can have very different values.", "The cut breaks 8.7 Sr–O (2.53 Å) and 5.8 Co–O (1.86 Å) bonds per nm², for the two new faces together.", "The slab's two sides differ, so its energy and stress are their means, and any pair of numbers is in the order of the terminations.", "With a U, the d or f electrons at a face may have several states, and no other was sought.", "The slab is bare and stoichiometric. A learned potential (PET-OMat) chose its cut and starting positions, from which r²SCAN+U relaxed it, with its middle held. A reconstruction may have been missed.", "The remaining notes are on the crystal's structure and ground state.", "r²SCAN+U can choose the wrong magnetic order, or give one to a crystal that really has none."], "caution": "Some of these results are doubtful; see the notes after them.", "values": {"mean_surface_energy_J_per_m2": 0.7, "ionisation_energy_eV": [6.75, 5.64], "electron_affinity_eV": [6.35, 5.24], "ionisation_energy_hse06_eV": [7.21, 6.27], "electron_affinity_hse06_eV": [6.1, 5.16], "work_function_eV": [6.46, 5.34], "mean_tensile_surface_stress_averaged_over_directions_N_per_m": 0.4, "outer_atoms_move_out_from_slab_middle_A": [{"O": 0.1}, {"O": 0.09}], "moment_within_spheres_of_topmost_atoms_μB": [{"Ru": 0.16}, {"Ru": 0.99}], "their_moment_within_spheres_in_the_crystal_μB": [{"Ru": 0.58}, {"Ru": 0.58}]}, "structure": {"cell": {"a": 5.022, "c": 5.294}, "sites": [["Sr", "1a", 0, 0, 0], ["Co", "1d", "1/3", "2/3", 0.5], ["Ru", "1f", "2/3", "1/3", 0.5], ["O", "6l", 0.0028, 0.3909, 0.698]], "relaxed_in": "r²SCAN+U (U = 2.3 eV on Co)", "starting_structure": "a calculated one from the Alexandria database", "slab": {"atoms": 108, "thickness_A": 20.2, "surface_cell": {"a": 5.02, "b": 13.7, "gamma": 90.0}}}, "ground_state": {"method": "r²SCAN+U", "program": "dft", "energy_above_hull_meV_per_atom": 50, "magnetic_order": "antiferromagnetic"}, "notes_on_the_results": {"notes": ["The slab has no gap. That may be because its faces have states of their own or charge passes between them, but also because its d or f electrons have filled other orbitals than in the crystal, so all its values are doubtful.", "The band edges in HSE06 rest on its gap for the crystal, of 1.11 eV. If this gap lies between the filled and the empty d levels of Co, HSE06 may overstate it, since in pyrite it sets such levels over 1 eV farther apart than GW does (Zhang and Jiang, 2021, Front. Chem. 9, 747972).", "HSE06 was run on a mesh that is coarse for a slab with no gap, so its band edges are less sure.", "Another cut of this face gives 0.67 J/m², as the mean of its two sides.", "The remaining notes are on the crystal's structure and ground state.", "The crystal has moments on Ru, which has no U, and in our tests on such compounds the gap in r²SCAN+U was typically a third of HSE06's.", "The ground state leaves out spin–orbit coupling, which is strong on Ru, and can change or remove the moments, and with them the order and any gap."]}, "run_times": {"this_property": ["The learned potential PET-OMat, first guess at the structure, which DFT may not use (18 atoms): 10 s on 4 vCPUs (AMD EPYC).", "The learned potential PET-OMat, screening and relaxations of candidate slabs, 4 runs: from 3.4 min (at most 96 atoms, 1 face) to 8.6 min (at most 200 atoms, 5 faces) on 16 vCPUs, summing to 21 min.", "r²SCAN+U relaxation in a fixed cell, 14 runs (spin-polarised, cell with vacuum): from 2.7 min (72 atoms, 10 k-points, 7 steps) to 26 min (126 atoms, 9 k-points, 14 steps) on 16 vCPUs, summing to 2.1 h.", "r²SCAN+U single point, 26 runs (spin-polarised): from 18 s (18 atoms, 180 k-points) to 20 min (108 atoms, 44 k-points, cell with vacuum) on 16 vCPUs, summing to 2.8 h.", "r²SCAN+U single point with band energies, 4 runs (bands at 14 k-points, spin-polarised, cell with vacuum): from 8.9 min (126 atoms, 12 k-points) to 22 min (162 atoms, 8 k-points) on 16 vCPUs, summing to 55 min.", "r²SCAN+U single point with band energies, 2 runs (18 atoms, bands at 1 k-point, spin-polarised): 18 s (32 k-points) and 28 s (108 k-points) on 4 vCPUs (Intel Xeon).", "HSE06 single point with band energies (18 atoms, 32 k-points, bands at 4 k-points, spin-polarised): 77 s on 16 vCPUs (AMD EPYC).", "HSE06 single point, 3 runs (4 k-points, spin-polarised, cell with vacuum): from 13 min (108 atoms) to 35 min (90 atoms) on 16 vCPUs, summing to 63 min.", "HSE06 single point, 3 runs (spin-polarised, cell with vacuum): from 24 min (108 atoms, 4 k-points) to 60 min (72 atoms, 8 k-points) on 32 vCPUs (Intel Xeon), summing to 1.9 h.", "Together these used 175 vCPU-hours.", "These runs were for 6 cuts of its faces together."]}}